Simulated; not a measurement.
{"material": "amorphous SiO₂/largely crystalline HfO₂ with an oxide layer of 50% Ba and 50% Y, at 3.6×10¹⁴ cations/cm²", "family": "thinner and thicker dipole layers between amorphous silica and largely crystalline hafnia", "design": {"dopant": "Y", "codopant": "Ba", "share": 50, "cations": 4}, "added_cations_1e14_per_cm2": {"Ba": 1.81, "Y": 1.81}, "method": "Learned potentials made this structure. NEP89 quenched the two films, and PET-MAD relaxed them, and then, with every mass set to 25 u, melted the middle of the stack at 5000 K, held it at 3200 K for 4.5 ps, cooled it to 1400 K in 9 ps and then to 100 K, and relaxed it. r²SCAN at 500 eV (PAW, Γ point, dipole correction) then relaxed it for up to 12 steps, towards 0.12 eV/Å. Atoms tagged 0 stayed where the potentials put them, and those tagged 2 moved as one body. The undoped stacks' and crystalline oxides' values were calculated beforehand in the DFT code, with the same PAW files. A threshold shift is the vacuum step of a blank, which is the same stack with a layer of HfO₂, less this stack's. The blank's layer has as many cations as this one. What HSE06 adds to the blank is taken from a blank with eight. No cell was tested for whether bonds still join the silica to the hafnia.", "check_against_measurements": "At this dose the method failed its check. With La, Al and Y, mean shifts from the blank were 0.165 V off, where predicting no shift gives 0.166, though the three came out in the measured order. From the stack with no layer, which wasn't the check's zero, they were 0.05 V off. The measured values were interpolated or scaled from other doses, and the other elements and quantities are unchecked at this one. No measured shift was compared for Ba. Measured with Y alone, in other stacks: −0.14 V for 0.1 nm of its oxide, and −0.22 V for 0.7 nm (Zheng et al., IEEE Transactions on Electron Devices, 2022).", "limits": "There is no silicon channel, gate metal or fixed charge, and the layer was put at the interface by hand. The potentials have no explicit long-range electrostatics. PET-MAD's energies favour large dipoles more than r²SCAN's do, so it probably exaggerates differences between layers. The slab's free faces can set its gap. The melt's height is fixed by an assumed volume for each oxide, which the added thickness mostly repeats.", "note": "This is one small glass. Its step scatters from glass to glass by 0.6 to 1.2 V, depending on the layer, so only the mean of many is a prediction. A state's shares are as the DFT code divides it among the atoms, and another division would give other shares.", "zero_of_the_shifts": "The blank only adds HfO₂ to HfO₂, which should shift nothing, yet its vacuum step lies 0.21 ± 0.05 V from that of the stack with no layer, for an unknown cause. So the zero of these shifts is unsure by about that much, and those from the blank were mostly more negative than the measured ones.", "threshold_shift_of_all_cells_V": {"mean": -0.535, "standard_error": 0.074, "cells": 128, "mean_from_the_stack_with_no_layer": -0.322}, "r2SCAN": {"vacuum_step_hafnia_less_silica_eV": -0.871, "slab_gap_eV": 4.0, "highest_filled_state_shares": {"O": 0.9, "Si": 0.0, "Hf": 0.09, "Y": 0.0, "Ba": 0.01}, "lowest_empty_state_shares": {"O": 0.4, "Si": 0.0, "Hf": 0.6, "Y": 0.0, "Ba": 0.0}, "threshold_shift_V": -1.049, "largest_force_left_eV_per_angstrom": 0.069, "dopants": {"Ba": {"effective_coordination_number": 6.61, "oxygen_bond_angstrom": 2.751, "share_of_its_oxygens_on_Si": 0.5, "share_of_its_oxygens_on_Hf": 0.57}, "Y": {"effective_coordination_number": 4.76, "oxygen_bond_angstrom": 2.258, "share_of_its_oxygens_on_Si": 0.7, "share_of_its_oxygens_on_Hf": 0.5}}, "Si_O_Si_bridges": 44, "oxygens_on_one_Si": 8, "O_O_bonds": 0}, "structure_from_the_learned_potentials": {"cell_angstrom": [10.5, 10.5, 28.0], "elements": "O O O O O O O O Si O Si O O O Si O Si O O Si O Si O O Si Si Si O O O Si O O O Si O Si O O O Si O O O O O O O O Si Si Si Si O Si O O O O Si O O Si O Si O Si O O O Si Si Hf O O Hf Hf O O O O Hf O O O O O Hf O Hf O O O O Hf O O Hf O Hf O Hf O O O O O O Hf O O O O Hf Hf Hf O Hf O O Hf O O O Hf O Hf O O O Hf Hf O O Hf O Hf O O O Hf O Hf O Y O Y Ba O O O O Ba", "tags": "001010101101101100101000000111100101010101101000101000101111001110101011212122221212212111121121211212122211222212112122112122122122112111121211111111111", "positions_angstrom": [[5.346, 7.885, 5.575], [6.791, 5.822, 5.976], [5.039, 1.908, 12.455], [0.037, 2.566, 6.791], [6.481, 6.61, 12.371], [3.437, 4.273, 8.21], [8.75, 5.423, 12.151], [1.665, 0.792, 5.823], [3.853, 8.881, 11.453], [6.188, 0.777, 10.297], [1.586, 2.216, 6.585], [7.292, 5.112, 10.053], [0.243, 9.134, 10.713], [2.336, 8.826, 7.322], [7.253, 10.328, 9.513], [1.821, 3.313, 10.132], [7.77, 0.373, 6.424], [4.191, 5.452, 5.952], [5.169, 3.452, 14.606], [1.474, 7.513, 7.798], [7.355, 2.015, 13.791], [8.383, 5.905, 6.245], [7.542, 0.557, 8.02], [5.347, 9.317, 7.772], [9.937, 8.491, 6.035], [5.214, 8.133, 8.886], [2.143, 9.734, 5.96], [0.3, 3.858, 12.066], [4.761, 8.528, 12.736], [4.188, 8.064, 10.09], [9.993, 10.483, 11.259], [5.153, 6.782, 7.971], [8.458, 3.424, 8.111], [2.306, 2.272, 12.614], [2.932, 2.97, 9.025], [3.851, 10.468, 11.186], [5.375, 6.476, 6.374], [7.339, 8.791, 13.601], [8.534, 5.994, 7.87], [2.392, 8.275, 11.835], [9.028, 3.075, 6.613], [6.468, 4.045, 12.312], [9.893, 4.915, 9.82], [8.937, 9.77, 6.125], [0.492, 6.543, 11.628], [9.098, 7.178, 5.499], [3.725, 9.862, 5.519], [1.899, 6.135, 7.018], [8.6, 10.454, 10.427], [8.52, 4.809, 8.981], [6.08, 7.821, 13.446], [2.922, 4.879, 6.779], [5.168, 9.394, 6.143], [10.449, 7.977, 7.49], [0.275, 10.045, 14.26], [0.84, 8.941, 5.256], [6.663, 8.753, 9.593], [0.315, 1.356, 10.995], [9.879, 10.347, 12.881], [1.235, 2.629, 11.512], [6.382, 10.398, 5.71], [2.355, 1.893, 7.972], [1.149, 7.822, 10.862], [4.16, 2.298, 9.868], [6.098, 2.867, 13.363], [8.192, 1.866, 5.916], [4.809, 1.285, 10.943], [2.261, 3.598, 5.988], [1.621, 7.317, 9.397], [8.988, 4.465, 5.761], [10.176, 5.153, 11.39], [7.184, 5.317, 11.68], [3.901, 2.333, 22.318], [1.542, 9.22, 17.16], [2.612, 4.086, 22.689], [5.411, 7.345, 17.083], [1.236, 4.085, 21.219], [0.113, 9.335, 20.922], [7.893, 5.828, 20.728], [7.888, 9.33, 20.727], [3.912, 0.597, 18.623], [3.898, 9.333, 22.319], [5.585, 7.36, 14.924], [5.366, 5.834, 20.921], [5.052, 7.583, 22.74], [6.761, 4.126, 19.17], [2.639, 9.333, 20.736], [5.162, 3.964, 16.693], [4.046, 7.422, 18.715], [0.217, 4.298, 16.997], [3.79, 2.238, 16.602], [7.857, 7.582, 22.68], [4.295, 9.14, 16.962], [4.098, 5.818, 16.71], [1.235, 7.586, 21.22], [9.518, 9.168, 17.231], [2.607, 0.583, 22.69], [2.966, 9.249, 18.616], [1.558, 7.587, 19.175], [3.903, 5.833, 22.317], [9.184, 7.545, 19.124], [6.487, 4.084, 21.214], [1.43, 0.55, 19.044], [10.298, 7.586, 22.744], [5.054, 4.083, 22.741], [2.609, 7.586, 22.692], [1.086, 2.317, 17.101], [1.523, 4.099, 19.037], [9.146, 9.333, 22.311], [2.643, 5.837, 20.735], [0.116, 2.335, 20.922], [5.362, 9.335, 20.924], [4.018, 3.961, 18.443], [9.148, 2.334, 22.312], [5.302, 0.523, 17.085], [0.229, 0.417, 17.285], [5.049, 0.584, 22.743], [2.67, 2.318, 18.483], [7.856, 0.586, 22.676], [10.296, 0.584, 22.74], [0.135, 7.594, 17.763], [6.664, 0.536, 19.065], [7.859, 4.086, 22.689], [9.416, 6.1, 17.085], [6.479, 0.585, 21.211], [7.89, 2.342, 20.728], [8.008, 9.371, 18.556], [0.119, 5.836, 20.927], [10.301, 4.082, 22.742], [9.127, 0.851, 18.378], [1.233, 0.584, 21.218], [9.148, 5.832, 22.314], [9.892, 0.419, 15.352], [1.468, 6.0, 17.126], [6.482, 7.585, 21.21], [6.72, 7.611, 18.728], [2.898, 5.722, 18.561], [5.244, 0.488, 15.075], [6.934, 9.717, 16.822], [2.641, 2.331, 20.737], [7.991, 5.76, 18.546], [5.364, 2.335, 20.923], [7.758, 2.385, 18.645], [9.081, 3.855, 18.165], [3.425, 1.626, 14.346], [1.838, 0.02, 14.365], [7.553, 0.119, 14.726], [2.765, 8.035, 14.876], [6.465, 2.36, 17.072], [10.372, 4.414, 15.187], [6.634, 5.57, 16.985], [0.237, 8.446, 14.543], [9.05, 6.475, 14.564]]}, "structure_after_r2SCAN": {"cell_angstrom": [10.5, 10.5, 28.0], "elements": "O O O O O O O O Si O Si O O O Si O Si O O Si O Si O O Si Si Si O O O Si O O O Si O Si O O O Si O O O O O O O O Si Si Si Si O Si O O O O Si O O Si O Si O Si O O O Si Si Hf O O Hf Hf O O O O Hf O O O O O Hf O Hf O O O O Hf O O Hf O Hf O Hf O O O O O O Hf O O O O Hf Hf Hf O Hf O O Hf O O O Hf O Hf O O O Hf Hf O O Hf O Hf O O O Hf O Hf O Y O Y Ba O O O O Ba", "tags": "001010101101101100101000000111100101010101101000101000101111001110101011212122221212212111121121211212122211222212112122112122122122112111121211111111111", "positions_angstrom": [[5.346, 7.885, 5.575], [6.791, 5.822, 5.976], [4.976, 1.832, 12.378], [0.037, 2.566, 6.791], [6.342, 6.54, 12.138], [3.437, 4.273, 8.21], [8.666, 5.358, 12.071], [1.665, 0.792, 5.823], [3.734, 8.879, 11.374], [6.114, 0.667, 10.253], [1.586, 2.216, 6.585], [7.237, 5.026, 9.972], [0.168, 9.018, 10.51], [2.336, 8.826, 7.322], [7.218, 10.279, 9.468], [1.818, 3.298, 10.126], [7.77, 0.373, 6.424], [4.191, 5.452, 5.952], [5.169, 3.282, 14.542], [1.474, 7.513, 7.798], [7.332, 1.881, 13.611], [8.383, 5.905, 6.245], [7.542, 0.557, 8.02], [5.347, 9.317, 7.772], [9.937, 8.491, 6.035], [5.214, 8.133, 8.886], [2.143, 9.734, 5.96], [0.189, 3.728, 11.989], [4.656, 8.484, 12.623], [4.117, 8.092, 10.016], [9.987, 10.391, 11.086], [5.153, 6.782, 7.971], [8.458, 3.424, 8.111], [2.22, 2.173, 12.561], [2.932, 2.97, 9.025], [3.723, 10.466, 11.12], [5.375, 6.476, 6.374], [7.255, 8.657, 13.398], [8.534, 5.994, 7.87], [2.29, 8.251, 11.764], [9.028, 3.075, 6.613], [6.409, 3.971, 12.258], [9.889, 4.916, 9.797], [8.937, 9.77, 6.125], [0.467, 6.456, 11.614], [9.098, 7.178, 5.499], [3.725, 9.862, 5.519], [1.899, 6.135, 7.018], [8.567, 10.432, 10.338], [8.52, 4.809, 8.981], [5.974, 7.722, 13.245], [2.922, 4.879, 6.779], [5.168, 9.394, 6.143], [10.449, 7.977, 7.49], [0.207, 9.79, 14.032], [0.84, 8.941, 5.256], [6.667, 8.692, 9.57], [0.336, 1.25, 10.84], [9.858, 10.185, 12.677], [1.176, 2.541, 11.442], [6.382, 10.398, 5.71], [2.355, 1.893, 7.972], [1.073, 7.73, 10.8], [4.172, 2.291, 9.823], [6.061, 2.753, 13.277], [8.192, 1.866, 5.916], [4.752, 1.228, 10.877], [2.261, 3.598, 5.988], [1.618, 7.212, 9.372], [8.988, 4.465, 5.761], [10.123, 5.078, 11.381], [7.103, 5.228, 11.582], [3.741, 1.972, 21.949], [1.415, 8.88, 16.83], [2.452, 3.725, 22.319], [5.33, 7.104, 16.809], [1.076, 3.724, 20.849], [-0.046, 8.974, 20.552], [7.733, 5.467, 20.358], [7.728, 8.969, 20.358], [3.785, 0.246, 18.349], [3.738, 8.972, 21.95], [5.51, 7.126, 14.672], [5.207, 5.473, 20.551], [4.892, 7.222, 22.37], [6.55, 3.757, 18.692], [2.48, 8.972, 20.366], [5.225, 3.68, 16.628], [3.922, 7.13, 18.406], [0.108, 3.974, 16.606], [3.774, 1.903, 16.404], [7.698, 7.221, 22.31], [4.141, 8.835, 16.628], [4.091, 5.482, 16.489], [1.075, 7.225, 20.851], [9.394, 8.815, 16.874], [2.447, 0.222, 22.321], [2.836, 8.921, 18.281], [1.435, 7.215, 18.816], [3.744, 5.472, 21.947], [9.076, 7.213, 18.776], [6.327, 3.723, 20.844], [1.302, 0.209, 18.704], [10.138, 7.225, 22.374], [4.894, 3.722, 22.372], [2.45, 7.225, 22.322], [0.998, 1.969, 16.735], [1.386, 3.775, 18.661], [8.986, 8.972, 21.942], [2.484, 5.476, 20.366], [-0.044, 1.974, 20.553], [5.202, 8.974, 20.554], [3.886, 3.636, 18.212], [8.988, 1.973, 21.942], [5.196, 0.177, 16.843], [0.133, 0.073, 16.978], [4.89, 0.223, 22.374], [2.553, 1.995, 18.153], [7.696, 0.225, 22.307], [10.137, 0.223, 22.371], [0.041, 7.262, 17.411], [6.53, 0.178, 18.701], [7.699, 3.725, 22.32], [9.364, 5.73, 16.822], [6.32, 0.224, 20.842], [7.73, 1.981, 20.359], [7.902, 9.001, 18.221], [-0.041, 5.475, 20.558], [10.141, 3.721, 22.373], [9.014, 0.465, 18.065], [1.073, 0.224, 20.849], [8.988, 5.471, 21.945], [9.792, 0.167, 15.099], [1.402, 5.679, 16.708], [6.322, 7.224, 20.841], [6.595, 7.246, 18.476], [2.783, 5.405, 18.209], [5.203, 0.22, 14.821], [6.757, 9.22, 16.542], [2.482, 1.97, 20.367], [7.912, 5.418, 18.215], [5.204, 1.974, 20.553], [7.704, 2.015, 18.29], [8.982, 3.499, 17.836], [3.366, 1.346, 14.194], [1.772, -0.263, 14.175], [7.47, -0.024, 14.527], [2.595, 7.599, 14.595], [6.486, 1.93, 16.696], [10.144, 4.162, 14.838], [6.642, 5.344, 16.619], [0.104, 8.189, 14.277], [8.726, 6.342, 14.467]]}, "run_times": ["melt and quench of 2 cells with the learned potential PET-MAD, 64 runs (153 atoms): 1,870 to 5,090 s each on 4 vCPUs (AMD EPYC, Intel Xeon).", "r²SCAN relaxation, 128 runs (153 atoms): 103 to 1,250 s each on 16 vCPUs (AMD EPYC, Intel Xeon).", "HSE06 single point, 4 runs (153 atoms): 381 to 768 s each on 16 vCPUs (AMD EPYC, Intel Xeon)."]}